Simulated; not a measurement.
{"formula": "Co2Pt3", "space_group": "I4/mmm", "property": "plasma frequency and Fermi velocity", "method": {"name": "r²SCAN", "program": "The DFT code and BoltzTraP2 26.3.1", "known_error": "In our tests on 28 metals, its plasma frequencies missed the measured ones by 13% in the median and were mostly too high, most of all in the magnets Fe and FeSn, at 1.7 and 2.6 times the measured."}, "notes": ["BoltzTraP2 interpolated the bands from 273 irreducible k-points. The sums over the Fermi surface are at 300 K, without spin–orbit coupling. The plasma frequency is Drude's, unscreened. All electrons are taken to have one mean free path λ, which isn't calculated. Correlations that make electrons heavier are left out.", "These are the figures of the magnetic order that is given, and can change much with that order.", "The remaining notes are on the crystal's structure and ground state.", "r²SCAN puts the magnetic metals Cr, Fe and Co too low in energy beside many of their compounds, so one that has been made can seem unstable, most of all where that element is among its competing phases.", "r²SCAN can give a metal moments that are too large, or that the real one lacks, and can choose the wrong order."], "values": {"plasma_frequency_eV": 6.6, "rms_fermi_velocity_1e5_m_per_s": 5.85, "resistivity_times_mean_free_path_1e-16_ohm_m2": 7.83, "lowest_plasma_frequency_eV": 5.12, "highest_plasma_frequency_eV": 7.23, "resistivity_times_mean_free_path_along_best_axis_1e-16_ohm_m2": 6.32, "resistivity_times_mean_free_path_along_worst_axis_1e-16_ohm_m2": 15.0, "spin_polarisation_of_current_percent": 42}, "structure": {"cell": {"a": 2.699, "c": 18.881}, "sites": [["Co", "4e", 0, 0, 0.4016], ["Pt", "2a", 0, 0, 0], ["Pt", "4e", 0, 0, 0.1936]], "relaxed_in": "r²SCAN", "starting_structure": "a calculated one from the Alexandria database"}, "ground_state": {"method": "r²SCAN", "program": "dft", "energy_above_hull_meV_per_atom": 1, "magnetic_order": "ferromagnetic"}, "notes_on_the_results": {"notes": ["The plasma frequency is 7.23 eV in the ab plane and 5.12 along c, with a root mean square of 6.60.", "The resistivity times λ is 6.32 × 10⁻¹⁶ Ω m² in the ab plane and 15.0 along c, with a harmonic mean of 7.83.", "The mean plasma frequency is 5.56 eV for the majority spin and 3.56 eV for the minority spin, which add in squares. In these sums the two spins have 0.16 and 0.51 states per eV and atom, with root-mean-square velocities of 10.1 and 3.61 × 10⁵ m/s. With one relaxation time, the current's spin polarisation is 42%, in favour of the majority spin."]}, "run_times": {"this_property": ["r²SCAN single point with band energies (5 atoms, 1,600 k-points, bands at 119 k-points, spin-polarised): 25 s on 4 vCPUs (AMD EPYC).", "r²SCAN single point with band energies, 2 runs (5 atoms, 1,600 k-points, spin-polarised): 13 s (bands at 320 k-points) and 16 s (bands at 273 k-points) on 16 vCPUs (AMD EPYC).", "BoltzTraP2, band interpolation and Boltzmann transport, 2 runs (5 atoms, 19 bands): 34 s (273 irreducible k-points) and 38 s (119 irreducible k-points) on 4 vCPUs (Intel Xeon).", "Together these used 14 vCPU-minutes."]}}